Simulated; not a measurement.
{"formula": "RbNaPtF6", "space_group": "P312", "property": "band gap", "method": {"name": "HSE06, without phonons or spin–orbit coupling, but for the values that name the coupling", "program": "dft", "known_error": "We have no test on such crystals, and in our tests on nine compounds of Pd, Pt or Ir without moments, none an oxide, fluoride or chloride, HSE06 missed the measured gap by 0.3 eV on average, either way."}, "notes": ["If this gap lies between the filled and the empty d levels of Pt, excitations within that shell can absorb light far below it.", "The change that spin–orbit coupling makes to the gap is from HSE06 made self-consistent with it."], "structure": {"cell": {"a": 5.686, "c": 5.915}, "sites": [["Rb", "1a", 0, 0, 0], ["Na", "1d", "1/3", "2/3", 0.5], ["Pt", "1f", "2/3", "1/3", 0.5], ["F", "6l", 0.3888, 0.0464, 0.686]], "relaxed_in": "r²SCAN", "starting_structure": "a calculated one from the Alexandria database"}, "values": {"band_gap_eV": 5.11, "gap_type": "direct", "valence_top_at": "L", "conduction_bottom_at": "L", "least_direct_gap_eV": 5.11, "band_gap_with_spin_orbit_eV": 4.81, "least_direct_gap_with_spin_orbit_eV": 4.81}, "ground_state": {"method": "r²SCAN", "program": "dft", "energy_above_hull_meV_per_atom": 26, "band_gap_eV": 3.41, "band_gap_with_spin_orbit_eV": 3.1, "magnetic_order": "none"}, "run_times": {"this_property": ["HSE06 single point with band energies, 2 runs (9 atoms): 13 s (3×3×3 k-mesh, bands at 2 k-points) and 15 s (4×4×4 k-mesh, bands at 1 k-point) on 16 vCPUs (AMD EPYC).", "HSE06+SOC single point with band energies (9 atoms, 3×3×3 k-mesh, bands at 2 k-points): 85 s on 16 vCPUs (AMD EPYC).", "Together these used 30 vCPU-minutes."]}}